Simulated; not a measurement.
{"formula": "Li4SrP2", "space_group": "R-3m", "property": "point defect", "of": {"defect": "C on P's site"}, "method": {"name": "r²SCAN supercell at one k-point, searched from several starting structures in PBEsol, corrected for its size, and set against HSE06's band edges", "program": "VASP 6.6.1, with our DFT code for the band edges and the permittivity, and pydefect 0.10.1 for the correction", "known_error": "Twenty-four acceptors' levels were 0.26 eV from measured ones on average, and mostly too deep; formation energies were 0.5 eV off for Schottky and Frenkel pairs, nearly all in halides, and a like calculation of neutral oxygen vacancies was 0.8 eV off."}, "notes": ["Charges from +1 to −1 were calculated, in a supercell of 49 atoms whose images lie 10.2 Å apart. There, at one mean-value k-point, away from Γ, VASP relaxed ten defect structures with PBEsol, and then, with r²SCAN, the best at each charge that the defect held. A relaxation stops, often at its first step in the second functional, once it is predicted to gain under 4 meV more in the first or 8 meV in the second, and that gain is counted. One that runs out of steps may have up to 50 meV left. The size correction (after Kumagai and Oba) uses a static permittivity of 13.2 to 17.6 by axis.", "Aligned by the mean electrostatic potential, HSE06's valence-band top lies 0.31 eV below r²SCAN's, and its conduction-band bottom 0.04 eV below r²SCAN's, whose gap is 1.38 eV with the supercell's settings. Unless it is said below, a deep level stays put while those edges move, so its depth changes by that edge's shift.", "Each charge's spin was chosen at a k-point that splits degenerate levels, and in PBEsol unless another came close there, so a higher one may be the true one. Only the nearest neighbours are listed, so longer bonds may be left out.", "The remaining notes are on the crystal's structure and ground state.", "The gap in r²SCAN is typically 20 to 30% too narrow, by our tests."], "values": {"host_band_gap_eV": 1.65, "stable_charges": [1, 0, -1], "transition_levels": [{"charges": "+1/0", "above_valence_band_eV": 0.34, "below_conduction_band_eV": 1.31}, {"charges": "0/-1", "above_valence_band_eV": 0.97, "below_conduction_band_eV": 0.68}], "formation_energy_with_fermi_level_at_valence_band_top_eV": {"+1": 2.07, "0": 2.4, "-1": 3.38}, "formation_energy_with_fermi_level_in_mid_gap_eV": 2.4, "growth_for_these_energies": {"favours_the_defect": "most", "chemical_potentials_from_elements_at_0_K_eV": {"C": -0.24, "P": -3.28}, "in_equilibrium_with": ["elemental Li", "solid LiSrP from the Materials Project", "solid Li₄C₃ from OQMD"]}, "unpaired_electrons": {"+1": 2, "0": 1, "-1": 0}, "capture_of_a_carrier": {"charge_before": -1, "captures": "hole", "zero_phonon_line_eV": 0.97, "relaxation_energy_eV": 0.43, "mean_phonon_energy_meV": 38, "huang_rhys_factor": 11.4, "classical_barrier_to_nonradiative_capture_eV": 0.18, "emission_peak_if_radiative_eV": 0.55, "emission_width_at_300_K_eV": 0.38}}, "structure": {"cell": {"a": 4.284, "c": 23.526}, "sites": [["Li", "6c", 0, 0, 0.1377], ["Li", "6c", 0, 0, 0.4298], ["Sr", "3a", 0, 0, 0], ["P", "6c", 0, 0, 0.2458]], "relaxed_in": "r²SCAN", "starting_structure": "a calculated one from the Materials Project"}, "ground_state": {"method": "r²SCAN", "program": "our DFT code", "energy_above_hull_meV_per_atom": 0, "magnetic_order": "none"}, "notes_on_the_results": {"notes": ["At a charge of −1, it has 7 Li at 2.20 to 2.76 Å and 3 Sr at 3.05 to 3.11 Å, where P had 7 Li at 2.48 to 2.74 Å and 3 Sr at 3.22 Å. At a charge of 0, with one unpaired electron and 66% of the atoms' spin on one C, it has 7 Li at 2.23 to 2.81 Å and 3 Sr at 3.17 to 3.21 Å, where P had 7 Li at 2.48 to 2.74 Å and 3 Sr at 3.22 Å. At a charge of +1, with two unpaired electrons and 71% of the atoms' spin on one C, it has 7 Li at 2.28 to 2.77 Å and 2 Sr at 3.41 Å, where P had 7 Li at 2.48 to 2.74 Å and 3 Sr at 3.22 Å (of which 1 Sr is now 3.46 Å away).", "At a charge of −1 the defect can capture a hole from the valence-band top, which frees 0.97 eV. The atoms then move, by 1.9 amu^½ Å in mass-weighted distance, and give 0.43 eV to phonons, so the emission peaks at 0.55 eV. Of that relaxation, 0.18 eV is the correction for the cell's size, mostly for the ions' polarisation beyond it. The motion and its forces are only those within the cell. By the forces that set off that motion, the phonons' mean energy is 38 meV, and so the Huang–Rhys factor is 11. That makes the band 0.30 eV wide at half its height in the cold, and 0.38 eV at 300 K. The two states' parabolas cross 0.18 eV up, which is the classical barrier to capture without light. Any error in HSE06's gap passes into these energies. Stiff modes rule the phonons' mean energy, so the Huang–Rhys factor is a lower bound. In our tests in GaN, this method's emission peaks were 0.15 to 0.9 eV too low."]}, "run_times": {"this_property": ["Our DFT code, r²SCAN single point (7 atoms, 81 k-points): 5 s on 4 vCPUs (AMD EPYC).", "Our DFT code, HSE06 single point with band energies (7 atoms, 196 k-points, bands at 1 k-point): 28 s on 16 vCPUs (Intel Xeon).", "Our DFT code, r²SCAN single point with band energies (7 atoms, 196 k-points, bands at 4 k-points): 3 s on 4 vCPUs (AMD EPYC).", "Our DFT code, r²SCAN DFPT Γ-point phonons, permittivity and Born charges with their ground state (7 atoms, 196 k-points, further k-points of its own for the field's response): 18 s on 16 vCPUs (AMD EPYC).", "pydefect, finite-size charge corrections, 10 runs: 2 to 5 s each on 4 vCPUs (Intel Xeon), summing to 26 s.", "Its runs, timed or not, include those on the perfect crystal, and any on an element, but not those behind its hull of competing phases."]}}